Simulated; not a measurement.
{"material": "amorphous SiO₂/largely crystalline HfO₂ with an oxide layer of 50% Dy and 50% La", "family": "dipole layers between amorphous silica and largely crystalline hafnia", "design": {"dopant": "La", "codopant": "Dy", "share": 50}, "added_cations_1e14_per_cm2": {"Dy": 3.63, "La": 3.63}, "method": "Learned potentials made this structure. NEP89 quenched the two films, and PET-MAD relaxed them, and then, with every mass set to 25 u, melted the middle of the stack at 5000 K, held it at 3200 K for 4.5 ps, cooled it to 1400 K in 9 ps and then to 100 K, and relaxed it. r²SCAN in our DFT code at 500 eV (PAW, Γ point, dipole correction) then relaxed it for up to 12 steps, towards 0.12 eV/Å. Atoms tagged 0 stayed where the potentials put them, and those tagged 2 moved as one body. The undoped stacks' and crystalline oxides' values were calculated beforehand in our DFT code, with the same PAW files. A threshold shift is the vacuum step of a blank, which is the same stack with a layer of HfO₂, less this stack's. The learned potential is poor for open 4f shells, so it melted Y in place of Dy, and only the DFT relaxation tells the two apart. There Dy is trivalent, with its 4f electrons held in the core, so their levels are left out of the gap.", "check_against_measurements": "This method missed its check: for six elements, differences between mean shifts were 0.32 V off, where 0.25 was allowed and predicting no change gives 0.44. That supports a large change's direction, and not its size. The other quantities are unchecked. Measured with Dy alone, in other stacks: about −0.25 V from a 1 nm cap, of which an unknown share reached the interface (Van Elshocht et al., Journal of Vacuum Science and Technology B 27, 209, 2009).", "limits": "There is no silicon channel, gate metal or fixed charge, and the layer was put at the interface by hand. The potentials have no explicit long-range electrostatics. PET-MAD's energies favour large dipoles more than r²SCAN's do, so it probably exaggerates differences between layers. The slab's free faces can set its gap. The melt's height is fixed by an assumed volume for each oxide, which the added thickness mostly repeats.", "note": "This is one small glass. Its step scatters from glass to glass by 0.6 to 1.2 V, depending on the layer, so only the mean of many is a prediction. A state's shares are as our DFT code divides it among the atoms, and another division would give other shares.", "caution": "Some of these results are doubtful; see the notes after them.", "zero_of_the_shifts": "The blank only adds HfO₂ to HfO₂, which should shift nothing, yet its vacuum step lies 0.26 ± 0.05 V from that of the stack with no layer, for an unknown cause. So the zero of these shifts is unsure by about that much, and those from the blank were mostly more negative than the measured ones.", "threshold_shift_of_all_cells_V": {"mean": -0.479, "standard_error": 0.073, "cells": 128, "mean_from_the_stack_with_no_layer": -0.215}, "r2SCAN": {"vacuum_step_hafnia_less_silica_eV": -1.294, "slab_gap_eV": 3.923, "highest_filled_state_shares": {"O": 0.93, "Si": 0.0, "Hf": 0.02, "La": 0.04, "Dy": 0.01}, "lowest_empty_state_shares": {"O": 0.39, "Si": 0.0, "Hf": 0.6, "La": 0.01, "Dy": 0.0}, "threshold_shift_V": -0.276, "largest_force_left_eV_per_angstrom": 0.058, "dopants": {"Dy": {"effective_coordination_number": 4.94, "oxygen_bond_angstrom": 2.249, "share_of_its_oxygens_on_Si": 0.5, "share_of_its_oxygens_on_Hf": 0.56}, "La": {"effective_coordination_number": 5.19, "oxygen_bond_angstrom": 2.437, "share_of_its_oxygens_on_Si": 0.45, "share_of_its_oxygens_on_Hf": 0.6}}, "Si_O_Si_bridges": 41, "oxygens_on_one_Si": 15, "O_O_bonds": 0}, "structure_from_the_learned_potentials": {"cell_angstrom": [10.5, 10.5, 29.0], "elements": "O Si Si O O Si Si O O Si O O O O O O Si Si O O O O O Si O O O O O Si O O Si Si Si O O O O O Si O Si O O Si O Si O O O O O O Si Si Si O Si O Si O O O O O Si Si Si O O O O O O O Hf O O Hf Hf O Hf O Hf O O Hf O O O Hf O O Hf O Hf O O Hf O O O O Hf O O O Hf Hf O O O Hf O Hf O Hf O O O Hf O Hf O Hf O O O Hf O O Hf O O Hf O Hf O O O Hf O O O O La Dy O O La Dy Dy O La O O O O O La O O Dy", "tags": "01110110100100100000110011110000010110001101001101000110001101001101100012212112121121211212222111121122221221122221211121122112121112212211212211111111111111111111", "positions_angstrom": [[3.617, 1.126, 7.221], [1.698, 1.012, 10.531], [9.073, 0.051, 11.734], [0.51, 1.022, 9.416], [2.63, 7.328, 5.394], [0.426, 2.325, 12.838], [2.467, 3.189, 14.813], [6.095, 4.151, 5.631], [8.05, 7.595, 10.47], [1.507, 3.139, 6.017], [9.418, 0.23, 5.848], [1.807, 8.247, 9.758], [2.141, 4.634, 5.778], [0.182, 6.115, 5.84], [6.038, 2.624, 9.92], [10.441, 2.784, 5.685], [6.279, 2.517, 5.822], [1.749, 6.162, 6.17], [7.219, 9.412, 6.7], [8.988, 1.961, 7.771], [6.524, 2.653, 13.471], [8.38, 5.273, 10.728], [2.459, 2.173, 5.12], [8.832, 9.543, 6.801], [1.169, 8.124, 17.884], [4.662, 8.821, 10.819], [0.082, 6.837, 10.896], [7.797, 7.987, 14.854], [9.32, 8.074, 6.405], [2.61, 7.685, 8.49], [4.846, 8.746, 6.161], [6.202, 2.205, 7.42], [6.778, 5.261, 6.622], [0.962, 8.488, 11.148], [9.443, 6.507, 6.776], [10.413, 8.234, 15.268], [9.513, 6.025, 14.203], [1.699, 2.822, 7.612], [9.465, 6.393, 8.408], [7.808, 2.2, 5.37], [9.155, 7.198, 15.294], [7.653, 10.242, 12.419], [3.26, 8.761, 5.938], [7.209, 7.956, 18.425], [5.09, 1.649, 5.105], [9.194, 1.832, 6.146], [3.013, 1.485, 9.684], [5.113, 1.931, 13.82], [9.324, 9.931, 8.299], [5.748, 6.335, 10.496], [3.969, 6.852, 8.804], [2.619, 8.9, 7.415], [6.53, 4.688, 8.122], [1.371, 2.255, 11.52], [7.188, 6.378, 11.197], [3.077, 2.262, 8.248], [6.088, 8.315, 7.067], [6.265, 6.781, 6.577], [9.254, 6.541, 10.017], [3.991, 3.11, 14.111], [3.602, 1.123, 5.59], [1.971, 4.701, 14.569], [8.343, 5.433, 6.277], [1.749, 6.509, 7.778], [8.602, 0.878, 10.331], [1.596, 7.861, 12.52], [5.746, 3.326, 8.499], [9.487, 0.903, 8.935], [5.04, 7.617, 9.817], [5.972, 8.356, 8.7], [3.092, 10.142, 5.088], [4.138, 3.494, 8.348], [1.579, 4.47, 18.209], [0.277, 7.953, 21.889], [0.326, 9.704, 23.844], [3.809, 0.933, 18.456], [1.692, 9.702, 22.369], [1.037, 0.706, 17.876], [8.947, 6.522, 16.759], [6.941, 2.696, 22.387], [0.524, 7.963, 19.788], [5.529, 0.95, 21.899], [0.676, 9.546, 16.608], [4.737, 6.116, 16.094], [9.532, 4.447, 23.479], [8.949, 10.002, 16.791], [8.384, 9.7, 23.909], [7.814, 2.686, 18.236], [4.202, 4.069, 17.946], [8.052, 4.446, 22.101], [2.714, 2.652, 16.312], [6.94, 6.197, 22.387], [3.127, 9.7, 23.903], [8.386, 6.2, 23.909], [1.691, 2.702, 22.366], [1.214, 2.626, 20.053], [5.576, 7.847, 19.693], [6.671, 4.519, 18.14], [6.784, 6.11, 20.226], [6.944, 9.698, 22.383], [9.648, 6.431, 19.633], [8.952, 1.256, 19.103], [5.57, 2.696, 23.86], [5.525, 4.445, 21.901], [1.69, 6.202, 22.369], [2.807, 7.953, 22.085], [7.568, 2.665, 16.338], [8.055, 7.948, 22.096], [9.531, 7.949, 23.479], [5.889, 6.988, 14.666], [10.17, 3.746, 12.885], [5.526, 7.941, 21.9], [8.385, 2.696, 23.913], [9.533, 0.949, 23.478], [5.571, 6.194, 23.86], [2.717, 2.712, 18.342], [0.275, 4.451, 21.888], [5.268, 4.466, 19.724], [5.286, 1.216, 15.29], [9.849, 1.08, 12.766], [0.328, 2.702, 23.845], [8.098, 6.033, 18.452], [4.048, 2.82, 20.088], [4.274, 4.45, 23.481], [5.57, 9.698, 23.85], [0.298, 0.733, 19.702], [4.306, 6.222, 19.603], [2.809, 0.95, 22.083], [6.883, 5.191, 15.082], [4.274, 7.949, 23.481], [6.422, 9.769, 20.218], [6.511, 0.842, 18.141], [0.354, 4.634, 19.715], [2.805, 4.454, 22.085], [0.327, 6.2, 23.846], [5.284, 1.141, 19.798], [0.28, 0.956, 21.887], [4.275, 0.949, 23.48], [6.641, 2.7, 20.108], [1.575, 6.247, 20.262], [8.057, 0.948, 22.093], [7.979, 9.896, 18.538], [3.128, 2.701, 23.896], [3.128, 6.203, 23.9], [5.48, 9.024, 15.208], [1.547, 9.695, 20.3], [7.406, 10.37, 14.905], [0.812, 5.809, 13.118], [7.011, 6.203, 12.766], [4.716, 0.824, 12.694], [3.497, 9.131, 13.216], [8.004, 4.36, 13.51], [5.599, 3.899, 16.122], [4.404, 8.522, 18.256], [3.093, 6.37, 17.582], [10.024, 9.323, 11.298], [2.407, 9.67, 15.652], [1.423, 2.125, 14.106], [4.443, 7.218, 13.399], [1.869, 10.131, 11.345], [5.943, 0.532, 10.728], [9.574, 9.396, 19.632], [9.169, 4.121, 18.736], [4.244, 10.143, 16.705]]}, "structure_after_r2SCAN": {"cell_angstrom": [10.5, 10.5, 29.0], "elements": "O Si Si O O Si Si O O Si O O O O O O Si Si O O O O O Si O O O O O Si O O Si Si Si O O O O O Si O Si O O Si O Si O O O O O O Si Si Si O Si O Si O O O O O Si Si Si O O O O O O O Hf O O Hf Hf O Hf O Hf O O Hf O O O Hf O O Hf O Hf O O Hf O O O O Hf O O O Hf Hf O O O Hf O Hf O Hf O O O Hf O Hf O Hf O O O Hf O O Hf O O Hf O Hf O O O Hf O O O O La Dy O O La Dy Dy O La O O O O O La O O Dy", "tags": "01110110100100100000110011110000010110001101001101000110001101001101100012212112121121211212222111121122221221122221211121122112121112212211212211111111111111111111", "positions_angstrom": [[3.617, 1.126, 7.221], [1.736, 1.004, 10.49], [9.116, 0.107, 11.715], [0.57, 0.986, 9.352], [2.63, 7.328, 5.394], [0.471, 2.38, 12.776], [2.548, 3.206, 14.733], [6.095, 4.151, 5.631], [8.089, 7.667, 10.374], [1.507, 3.139, 6.017], [9.418, 0.23, 5.848], [1.808, 8.28, 9.73], [2.141, 4.634, 5.778], [0.182, 6.115, 5.84], [6.067, 2.646, 9.916], [10.441, 2.784, 5.685], [6.279, 2.517, 5.822], [1.749, 6.162, 6.17], [7.219, 9.412, 6.7], [8.988, 1.961, 7.771], [6.548, 2.852, 13.391], [8.407, 5.348, 10.75], [2.459, 2.173, 5.12], [8.832, 9.543, 6.801], [1.429, 8.082, 17.611], [4.675, 8.83, 10.79], [0.118, 6.891, 10.876], [7.984, 8.098, 14.749], [9.32, 8.074, 6.405], [2.61, 7.685, 8.49], [4.846, 8.746, 6.161], [6.202, 2.205, 7.42], [6.778, 5.261, 6.622], [1.005, 8.531, 11.142], [9.443, 6.507, 6.776], [10.646, 8.225, 15.004], [9.616, 6.108, 13.949], [1.699, 2.822, 7.612], [9.465, 6.393, 8.408], [7.808, 2.2, 5.37], [9.334, 7.265, 15.074], [7.682, 10.305, 12.366], [3.26, 8.761, 5.938], [7.476, 7.908, 18.161], [5.09, 1.649, 5.105], [9.194, 1.832, 6.146], [3.059, 1.472, 9.668], [5.177, 2.027, 13.661], [9.324, 9.931, 8.299], [5.781, 6.352, 10.459], [3.969, 6.852, 8.804], [2.619, 8.9, 7.415], [6.53, 4.688, 8.122], [1.402, 2.249, 11.459], [7.22, 6.49, 11.135], [3.077, 2.262, 8.248], [6.088, 8.315, 7.067], [6.265, 6.781, 6.577], [9.301, 6.589, 10.006], [3.99, 3.139, 13.904], [3.602, 1.123, 5.59], [2.062, 4.738, 14.613], [8.343, 5.433, 6.277], [1.749, 6.509, 7.778], [8.672, 0.933, 10.313], [1.702, 7.877, 12.459], [5.746, 3.326, 8.499], [9.533, 0.906, 8.914], [5.035, 7.618, 9.801], [5.972, 8.356, 8.7], [3.092, 10.142, 5.088], [4.138, 3.494, 8.348], [1.86, 4.445, 17.984], [0.565, 7.914, 21.618], [0.614, 9.665, 23.573], [4.051, 0.902, 18.301], [1.98, 9.663, 22.098], [1.283, 0.632, 17.641], [9.252, 6.546, 16.531], [7.228, 2.656, 22.116], [0.796, 7.923, 19.517], [5.817, 0.911, 21.628], [0.886, 9.516, 16.36], [4.987, 6.09, 15.937], [9.82, 4.407, 23.208], [9.219, 10.012, 16.571], [8.672, 9.661, 23.638], [8.114, 2.633, 17.95], [4.497, 4.01, 17.702], [8.34, 4.406, 21.83], [2.887, 2.564, 16.166], [7.228, 6.157, 22.116], [3.415, 9.661, 23.632], [8.674, 6.16, 23.638], [1.979, 2.662, 22.095], [1.496, 2.586, 19.806], [5.846, 7.814, 19.414], [6.974, 4.448, 17.842], [7.081, 6.054, 19.95], [7.232, 9.658, 22.112], [9.924, 6.38, 19.367], [9.209, 1.212, 18.877], [5.858, 2.656, 23.589], [5.813, 4.406, 21.63], [1.978, 6.163, 22.098], [3.094, 7.913, 21.814], [7.84, 2.513, 16.051], [8.343, 7.908, 21.825], [9.818, 7.909, 23.208], [6.075, 7.076, 14.544], [10.289, 3.832, 12.756], [5.814, 7.902, 21.629], [8.673, 2.656, 23.642], [9.821, 0.91, 23.207], [5.859, 6.155, 23.589], [3.008, 2.697, 18.167], [0.563, 4.412, 21.617], [5.578, 4.429, 19.453], [5.382, 1.326, 15.135], [9.863, 1.154, 12.752], [0.616, 2.662, 23.574], [8.383, 5.982, 18.179], [4.363, 2.804, 19.877], [4.562, 4.41, 23.21], [5.858, 9.659, 23.579], [0.56, 0.684, 19.451], [4.608, 6.177, 19.345], [3.097, 0.911, 21.812], [7.161, 5.266, 14.934], [4.562, 7.909, 23.21], [6.723, 9.733, 19.961], [6.772, 0.777, 17.856], [0.616, 4.601, 19.459], [3.093, 4.415, 21.814], [0.614, 6.16, 23.575], [5.587, 1.105, 19.543], [0.568, 0.916, 21.616], [4.563, 0.909, 23.209], [6.949, 2.659, 19.83], [1.853, 6.218, 19.988], [8.345, 0.909, 21.822], [8.25, 9.843, 18.301], [3.416, 2.662, 23.625], [3.416, 6.164, 23.63], [5.637, 9.108, 15.039], [1.823, 9.646, 20.034], [7.548, 10.571, 14.833], [0.996, 5.847, 13.075], [7.083, 6.393, 12.701], [4.824, 0.9, 12.547], [3.623, 9.154, 13.125], [8.138, 4.482, 13.245], [5.878, 3.897, 15.854], [4.657, 8.531, 18.036], [3.315, 6.321, 17.366], [10.064, 9.367, 11.316], [2.604, 9.687, 15.399], [1.434, 2.186, 14.062], [4.551, 7.228, 13.353], [1.906, 10.137, 11.316], [6.002, 0.521, 10.612], [9.843, 9.35, 19.39], [9.47, 4.072, 18.424], [4.391, 10.183, 16.512]]}, "notes_on_the_results": {"known_limit": "Where our DFT code holds a lanthanide's 4f shell in the core, it uses pslibrary's PAW files with an added f projector. That projector was set by agreement with VASP, so a repeat in VASP isn't wholly independent. "}, "run_times": ["melt and quench of 2 cells with the learned potential PET-MAD, 64 runs (164 atoms): 2,774 to 5,912 s each on 4 vCPUs (AMD EPYC, Intel Xeon).", "r²SCAN relaxation in our DFT code, 128 runs (164 atoms): 111 to 2,070 s each on 16 vCPUs (AMD EPYC, Intel Xeon).", "HSE06 single point in our DFT code, 4 runs (164 atoms): 469 to 1,177 s each on 16 vCPUs (AMD EPYC, Intel Xeon)."]}